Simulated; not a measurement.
{"formula": "AgBiAuSe3", "space_group": "P2_1/m", "property": "orbital make-up of the electronic states", "method": {"name": "r²SCAN+rVV10, with Löwdin's projections of the states", "program": "our DFT code", "known_error": "In our tests on 61 crystals, our DFT code and VASP agreed within 0.05 eV on a centre and 1 point on a share nine times in ten, but another choice of orbitals often changes a share by 10 to 60% of itself, and typically moves a centre by 0.1 eV, or by 0.3 for an early metal's d and 0.7 for a metal's p."}, "notes": ["Our DFT code projects the states on free atoms' orbitals, made orthogonal by Löwdin's method, and our own script averages over energy, so counts and shares are approximate.", "A shell's centre is the mean energy of the middle 80% of its filled states, over all its element's atoms, and its marks are the means around their 10% and 90% points. Its count includes its share of the bonds, so a formally empty shell has one too.", "Energies are from the Fermi level, and states are counted down to −12 eV, or −17 for Bi 6s, Bi 6p and Se 4p. A shell may have gaps between its marks, so its centre is a mean and needn't be a level. Weight in a distant band can pull a mark far out, and the centre too.", "Densities of states are of both spins, and are converged to about 5%, except beside narrow peaks and in dips. Those at the Fermi level are averaged over about 0.1 eV, so beside a steep edge they take in its tail.", "The rest of the states lies in shells that aren't named, such as most elements' outer s, or in no orbital, as between the atoms. Most metals' empty p shells aren't projected on, so their neighbours' counts and shares take in part of that weight.", "These states are calculated without spin–orbit coupling, which would split Au 5d, Bi 6p and Se 4p."], "values": {"filled_shells": {"Ag 4d": {"electrons_per_atom": 9.7, "centre_eV": -3.89, "lower_mark_eV": -4.8, "upper_mark_eV": -2.3}, "Bi 6s": {"electrons_per_atom": 1.9, "centre_eV": -10.53, "lower_mark_eV": -13.9, "upper_mark_eV": -4.5}, "Bi 6p": {"electrons_per_atom": 2.4, "centre_eV": null, "lower_mark_eV": null, "upper_mark_eV": -1.2}, "Au 5d": {"electrons_per_atom": 9.5, "centre_eV": -4.19, "lower_mark_eV": -5.9, "upper_mark_eV": -2.4}, "Se 4p": {"electrons_per_atom": 4.6, "centre_eV": -2.77, "lower_mark_eV": -5.5, "upper_mark_eV": -0.6}}, "states_at_the_fermi_level_per_eV_per_atom": 0.48, "mean_states_per_eV_per_atom_in_ranges_from_the_fermi_level": {"−1.5 to 0 eV": 0.65, "−0.3 to 0 eV": 0.5, "0 to 0.3 eV": 0.34, "0 to 1.5 eV": 0.18}, "shares_at_the_fermi_level_percent": {"Se 4p": 71, "Ag 4d": 14, "Au 5d": 4, "Bi 6p": 4, "Bi 6s": 2, "the rest": 4}, "states_at_the_fermi_level_per_eV_per_atom_of_its_element": {"Ag 4d": 0.41, "Bi 6s": 0.07, "Bi 6p": 0.1, "Au 5d": 0.13, "Se 4p": 0.69}}, "structure": {"cell": {"a": 8.04, "b": 4.117, "c": 9.01, "beta": 101.61}, "sites": [["Ag", "2e", 0.159, 0.25, 0.1626], ["Bi", "2e", 0.6713, 0.25, 0.1746], ["Au", "2e", 0.6112, 0.25, 0.5122], ["Se", "2e", 0.0891, 0.25, 0.8624], ["Se", "2e", 0.2085, 0.25, 0.459], ["Se", "2e", 0.6008, 0.25, 0.8614]], "relaxed_in": "r²SCAN+rVV10", "starting_structure": "a calculated one from the Alexandria database"}, "ground_state": {"method": "r²SCAN+rVV10", "program": "our DFT code", "energy_above_hull_meV_per_atom": 85, "magnetic_order": "none"}, "notes_on_the_results": {"notes": ["Part of Bi 6p lies far down, among the s bands, which pull its lower mark down to −10.6 eV, and can pull its centre too, which comes out at −3.90 eV, so neither is given as a value.", "Within 1.5 eV of the Fermi level the density of states, per eV and atom and averaged over about 0.1 eV, is highest (0.84) at the lower end of that range. Within 1.5 eV of the Fermi level it is lowest (0.046) at +0.60 eV."]}, "run_times": {"this_property": ["Our DFT code, r²SCAN+rVV10 single point with density of states (12 atoms, 180 k-points, 1,152-point k-mesh for the density of states): 2.6 min on 16 vCPUs (Intel Xeon)."]}}